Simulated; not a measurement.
{"formula": "YCl3", "space_group": "C2/m", "property": "Seebeck coefficient against doping and temperature", "of": {"carriers": "electrons"}, "method": {"name": "Boltzmann equation at a constant relaxation time, on r²SCAN's bands with spin–orbit coupling and without rVV10", "program": "The DFT code and BoltzTraP2 26.3.1", "known_error": "In our only tests with gaps over 1 eV in r²SCAN, on three oxides and TiCoSb, whose gaps reach 2.2 eV, it fell short of all 14 measured coefficients, typically by a third."}, "notes": ["BoltzTraP2 interpolated the bands from 184 k-points that symmetry leaves distinct, and misses further points near the edges by about 2 meV.", "Each mass is that of one parabolic band with as many electrons and the same conductivity or Seebeck coefficient.", "The values without an axis are for grains of all orientations side by side. In so low a symmetry the axes are the conductivity's principal ones, which are found anew at each doping and temperature.", "While one sign of carrier conducts, the coefficient depends on how the relaxation time changes with energy, and not on its length. The second set of values has scattering in proportion to the density of states, which in doped crystals missed measurements by more, nearly always falling short, and sometimes had the wrong sign.", "Doping only moves the Fermi level in the static crystal's bands, which is crude at 10²¹ per cm³. Phonon drag and polarons are left out, and whether the crystal can be so doped or so heated isn't calculated.", "The remaining notes are on the crystal's structure and ground state.", "A real form can lie above another if it is made at high pressure or temperature. DFT can also misrank two forms, as r²SCAN puts rutile above anatase, and hcp Co above bcc.", "The gap of a halide in r²SCAN+rVV10 is typically 25 to 35% too narrow, by our tests."], "caution": "Some of these results are doubtful; see the notes after them.", "values": {"net_doping_per_cm3": [1e+18, 1e+19, 1e+20, 1e+21], "seebeck_coefficient_microvolt_per_K": {"300 K": [-634, -438, -252, -96], "600 K": [-734, -536, -340, -154], "900 K": [-777, -579, -381, -188]}, "seebeck_coefficient_with_scattering_by_density_of_states_microvolt_per_K": {"300 K": [-514, -319, -147, -59], "600 K": [-650, -453, -261, -103], "900 K": [-715, -517, -321, -140]}, "seebeck_coefficient_by_axis_microvolt_per_K": {"best conducting": {"300 K": [-616, -420, -236, -101], "600 K": [-738, -540, -343, -155], "900 K": [-780, -581, -383, -189]}, "second": {"300 K": [-634, -438, -256, -94], "600 K": [-730, -532, -336, -157], "900 K": [-779, -581, -383, -192]}, "third": {"300 K": [-665, -467, -272, -90], "600 K": [-735, -537, -339, -148], "900 K": [-772, -573, -375, -179]}}, "conductivity_over_relaxation_time_1e18_per_ohm_m_s": {"300 K": [0.018, 0.18, 1.8, 15], "600 K": [0.015, 0.15, 1.4, 13], "900 K": [0.012, 0.12, 1.2, 11]}, "conductivity_over_relaxation_time_by_axis_1e18_per_ohm_m_s": {"best conducting": {"300 K": [0.022, 0.22, 2.0, 17], "600 K": [0.016, 0.16, 1.6, 15], "900 K": [0.013, 0.13, 1.3, 12]}, "second": {"300 K": [0.02, 0.2, 1.9, 15], "600 K": [0.016, 0.16, 1.6, 14], "900 K": [0.013, 0.13, 1.3, 12]}, "third": {"300 K": [0.013, 0.13, 1.3, 12], "600 K": [0.011, 0.11, 1.1, 10], "900 K": [0.0093, 0.093, 0.92, 8.2]}}, "fermi_level_above_the_conduction_band_bottom_eV": {"300 K": [-0.11, -0.05, 0.01, 0.11], "600 K": [-0.3, -0.19, -0.06, 0.08], "900 K": [-0.52, -0.34, -0.16, 0.04]}, "conductivity_mass_in_electron_masses": {"300 K": [1.5, 1.5, 1.6, 1.9], "600 K": [1.9, 1.9, 2.0, 2.2], "900 K": [2.4, 2.4, 2.4, 2.6]}, "seebeck_mass_in_electron_masses": {"300 K": [3.0, 3.0, 3.2, 3.4], "600 K": [3.2, 3.2, 3.2, 3.2], "900 K": [3.0, 3.0, 3.0, 2.9]}, "highest_power_factor_over_relaxation_time_1e10_W_per_m_K2_s": {"300 K": 16, "600 K": 30, "900 K": 38}, "doping_at_that_power_factor_per_cm3": {"300 K": 4e+20, "600 K": 8e+20, "900 K": 1e+21}, "seebeck_coefficient_at_that_power_factor_microvolt_per_K": {"300 K": -147, "600 K": -168, "900 K": -188}, "gap_of_these_bands_eV": 5.04}, "structure": {"cell": {"a": 6.855, "b": 11.826, "c": 6.332, "beta": 110.98}, "sites": [["Y", "4g", 0, 0.1663, 0], ["Cl", "4i", 0.22, 0, 0.2527], ["Cl", "8j", 0.2408, 0.178, 0.755]], "relaxed_in": "r²SCAN+rVV10", "starting_structure": "a measured one from the Crystallography Open Database"}, "ground_state": {"method": "r²SCAN+rVV10", "program": "dft", "energy_above_hull_meV_per_atom": 29, "magnetic_order": "none"}, "notes_on_the_results": {"notes": ["The bands have a gap of 5.04 eV, against a gap of 5.05 eV without spin–orbit coupling.", "Within 0.3 eV of their bottom, the conduction bands have minima at the zone-boundary point k = (0, 1, 0) (one valley), at the zone-boundary point k = (0.5, 0.5, −0.5) (2 valleys, 0.04 eV higher) and at a point near k = (0.61, 0, −0.52) (2 valleys, 0.14 eV higher). Here k is in the reciprocal axes of the conventional cell. Valleys with a barrier of under 15 meV between them count as one.", "The highest power factor is sought among the dopings of 10¹⁷ to 10²¹ per cm³ that give the coefficient the carriers' own sign, and leave the Fermi level within 0.5 eV of the gap. At 900 K it is still rising at one of those limits.", "The remaining notes are on the crystal's structure and ground state.", "The crystal lies 29 meV per atom above another structure of this formula, one from our own calculations in space group Cmcm."]}, "run_times": {"this_property": ["r²SCAN single point, 2 runs (8 atoms): 6 s (36 k-points) and 11 s (180 k-points) on 4 vCPUs (AMD EPYC).", "r²SCAN single point with band energies, 2 runs (8 atoms, 36 k-points): 7 s (bands at 10 k-points) and 17 s (bands at 97 k-points) on 4 vCPUs (AMD EPYC).", "r²SCAN+SOC single point with band energies, 2 runs (8 atoms, 36 k-points): 12 s (bands at 55 k-points) and 25 s (bands at 169 k-points) on 16 vCPUs (AMD EPYC).", "BoltzTraP2, band interpolation and Boltzmann transport (8 atoms, 16 bands, 184 irreducible k-points): 6 s on 4 vCPUs (Intel Xeon).", "BoltzTraP2, band interpolation and search for valleys (8 atoms, 16 bands, 184 irreducible k-points): 2 s on 4 vCPUs (Intel Xeon).", "Together these used 13 vCPU-minutes."]}}